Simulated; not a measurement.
{"formula": "CaZr3N4", "space_group": "P6_3/mmc", "property": "electric field gradients and quadrupole couplings", "method": {"name": "r²SCAN", "program": "dft", "known_error": "In our tests on 74 crystals, 83 quadrupole couplings of various elements lay typically 10% from the measured ones, and within 25% four times in five, though small ones can be far off."}, "notes": ["The gradients are for atoms at rest. Vzz is the tensor's principal value of largest size. A coupling is the size of eQVzz/h, for the isotope's tabulated quadrupole moment Q (Stone, IAEA, INDC(NDS)-0833, 2021). A site's number counts its element's sites in the structure's order."], "caution": "Some of these results are doubtful; see the notes after them.", "structure": {"cell": {"a": 3.266, "c": 21.873}, "sites": [["Ca", "2c", "1/3", "2/3", 0.25], ["Zr", "2a", 0, 0, 0], ["Zr", "4f", "1/3", "2/3", 0.6219], ["N", "4e", 0, 0, 0.176], ["N", "4f", "1/3", "2/3", 0.061]], "relaxed_in": "r²SCAN", "starting_structure": "a calculated one from the Alexandria database"}, "values": {"sites": {"Ca": {"Vzz_1e21_V_per_m2": -3.47, "asymmetry": 0.0, "isotope": "43Ca", "quadrupole_coupling_size_MHz": 3.42, "highest_NQR_line_MHz": 0.733}, "Zr1": {"Vzz_1e21_V_per_m2": -0.3, "asymmetry": 0.0, "isotope": "91Zr", "quadrupole_coupling_size_MHz": 1.26, "highest_NQR_line_MHz": 0.378}, "Zr2": {"Vzz_1e21_V_per_m2": 1.63, "asymmetry": 0.0, "isotope": "91Zr", "quadrupole_coupling_size_MHz": 6.93, "highest_NQR_line_MHz": 2.08}, "N1": {"Vzz_1e21_V_per_m2": 0.33, "asymmetry": 0.0, "Vzz_axis": "along c", "isotope": "14N", "quadrupole_coupling_size_MHz": 0.161, "highest_NQR_line_MHz": 0.121}, "N2": {"Vzz_1e21_V_per_m2": -0.27, "asymmetry": 0.0, "Vzz_axis": "along c", "isotope": "14N", "quadrupole_coupling_size_MHz": 0.134, "highest_NQR_line_MHz": 0.101}}}, "ground_state": {"method": "r²SCAN", "program": "dft", "energy_above_hull_meV_per_atom": 19, "magnetic_order": "none"}, "notes_on_the_results": {"notes": ["By Löwdin's projections, N1's p orbital along the axis of Vzz holds 1.42 electrons, and the two across it 1.43 each on average; N2's p orbital along the axis of Vzz holds 1.43 electrons, and the two across it 1.42 each on average. These counts move charge from anions to cations, so they compare only between sites with like neighbours, and to about 0.03 electron. In our tests an imbalance of under 0.2 electron followed the gradient poorly.", "At Ca, Zr1 and Zr2, a coarser mesh of k-points may change the gradient by up to a quarter, or by 0.04 × 10²¹ V/m² where it is small."]}, "run_times": {"this_property": ["r²SCAN single point with electric field gradients (16 atoms, 1,083 k-points): 8 s on 16 vCPUs (AMD EPYC).", "r²SCAN single point with electric field gradients (16 atoms, 675 k-points): 16 s on 4 vCPUs (AMD EPYC).", "r²SCAN single point (16 atoms, 675 k-points): 29 s on 4 vCPUs (AMD EPYC).", "Together these used 5.1 vCPU-minutes."]}}